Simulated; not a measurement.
{"film": "amorphous In–Ga–Zn oxide (In:Ga:Zn = 10:1:1)", "defect": "one added H", "method": "Plane-wave PAW DFT in VASP 6.6.1, with the potentials In_d, Ga_d_GW, Zn, O and H, at 450 eV, in a periodic amorphous cell of about 72 metal atoms, made self-consistent at the one k-point (¼, ¼, ¼). Each run begins with a rough one in PBEsol, which in a charged cell gives a BRMIX warning, as it starts from neutral atoms. Every run is a single point at a structure that r²SCAN relaxed in our DFT code, in a cell that a learned potential had quenched. A defect's structure is a minimum from a search about one site. It needn't be the lowest there, nor its charge the stable one. The cell has one defect for about 100 O, and a uniform background cancels any charge. Its O are matched to the perfect film's by the least movement, which also names any vacant site, and a distance from the defect is from the nearest of that site and its H. r²SCAN and LAK are meta-GGAs, and HSE06 is a screened hybrid. A quadrupole coupling, as NMR sees it, is C_Q = eQV_zz/h, where V_zz is the largest principal value in size of the electric field gradient at the nucleus, with the atoms at rest and no spin. η is that tensor's asymmetry, from 0 to 1, and near 1 the sign of C_Q means little. Q is 2.85783 for ²H, −25.58 for ¹⁷O, 772 for ¹¹⁵In, 107 for ⁷¹Ga and 122 for ⁶⁷Zn, in mb (Pyykkö, Mol. Phys. 116, 1328, 2018), the last good to 8%. The cores are frozen, so their polarisation is left out. The atoms described are any H, any hydroxyl's O, the nearest metal to any H on metal and, where electrons are trapped, the nearby metal or pair of metals whose spheres gain most s electrons in r²SCAN. Beside an H, those must also match the metals that hold the electrons in our DFT code. If that leaves no O or no metal, the most changed one is added, which is that within 4 Å whose 1s level the defect moves most, up or down. In, Ga and Zn count as bonded to O within 2.65, 2.35 and 2.5 Å, and to H within 2.45, 2.2 and 2.25, and H to O within 1.3.", "film's_making": "The film is modelled by 7 cubic, periodic and stoichiometric cells of 177 atoms, with no surface and no hydrogen of their own. A learned potential cooled each from a melt, at 30 K/ps from 1,900 to 700 K, at no pressure. Most compositions were cooled more slowly, but those like this one then tend to crystallise. 1 more of this film's cells was dropped for beginning to crystallise. r²SCAN relaxed the cells to zero pressure, though a cube keeps a shear stress of about 1 GPa, and aged them: it put a vacancy (neutral, and +2) or a proton at each O, or a hydride beside each metal atom, relaxed, undid that and relaxed again, and kept any form that was over 0.04 eV lower with no O–O or metal–metal bond. A wider search can still find lower ones. A sputtered or ALD film isn't made so, and its structure may differ.", "known_errors": "Against PySCF's r²SCAN with all electrons in 11 small molecules, the gradients at In, Ga and Zn were on average 10 to 12% too small with the usual potentials, and 2 to 4% with semicore ones, which free the next s and p shells. With either they were about 4% too small at O, and 3% too large at H. In four cells of amorphous InGaZnO₄, semicore potentials raised In's by 10%, Ga's by 9% and Zn's by 4%. No value here is corrected for that. In five defects' cells with the usual potentials, a cutoff of 600 eV or four k-points moved an element's in r²SCAN by under 1% on average. No larger cell was tried, and no second code has repeated a film.", "lab_check": "Against seven measured couplings of Zn, Ga and O in crystalline oxides and hydroxides, r²SCAN's median miss was 20%, which misses our bar of 15%, LAK's 20% and HSE06's 18%. r²SCAN's were 20 to 26% too small at three Ga, 43% at the one Zn, and up to 17% too large at three O. With semicore potentials, which we tried afterwards, its median miss was 18%. We found none at In or H, or in a film.", "series": "Quadrupole couplings: added H atoms in amorphous In–Ga–Zn oxide (In:Ga:Zn = 10:1:1)", "cell": {"name": "cell 6, site 79", "atoms_with_no_defect": "In60 Ga6 Zn6 O105", "side_Å": 13.31, "film's_density_g/cm³": 6.57}, "charge": "−1", "hydrogen_is": "H on metal", "atoms_within_4_Å_of_the_defect_or_described_below,_by_their_numbers_in_this_cell,_xyz_in_Å": "H 177: 0.00 0.00 0.00; In 1: -0.80 1.44 -0.54; In 39: 1.13 -1.53 -0.48; O 126: 2.44 0.22 0.53; O 173: -0.93 -2.02 -1.21; O 94: 0.11 -2.30 1.26; O 79: 0.18 2.38 1.22; O 156: -2.62 0.76 0.22; O 82: 1.93 -0.29 -2.00; In 14: -1.89 -2.33 0.55; O 87: -0.66 1.33 -2.72; In 26: 2.33 2.23 1.28; Ga 63: 3.42 0.51 -1.17; In 51: 0.57 -0.21 -3.63; In 9: 0.49 -2.05 3.22; O 96: -1.19 3.52 -1.02; O 149: 2.91 -2.53 0.27; In 46: -0.25 1.85 3.40", "about_this_form": ["This form came from a search for H on metal, which usually isn't the lowest at this charge: in r²SCAN a hydroxyl beside a metal–metal bond is often lower."], "nuclei": [{"nucleus": "²H of atom 177", "is": "an H on metal", "neighbours_(and_how_many_O_each_metal_has)": "In at 1.74 Å (4 O), In at 1.96 Å (6 O); nearest O at 2.51 and 2.53 Å", "C_Q_MHz": {"r²SCAN": 0.085, "LAK": 0.089, "HSE06": 0.087}, "η": {"r²SCAN": 0.11, "LAK": 0.1, "HSE06": 0.12}}, {"nucleus": "¹⁷O of atom 156", "is": "the most changed O within 4 Å", "neighbours_(and_how_many_O_each_metal_has)": "In at 2.09 Å (4 O), In at 2.11 Å (6 O), In at 2.14 Å (5 O)", "from_the_defect_Å": 2.74, "in_the_perfect_film": "In at 2.06 Å (4 O), In at 2.15 Å (6 O), In at 2.24 Å (5 O)", "moved_from_there_Å": 0.19, "in_the_perfect_film_in_r²SCAN": {"C_Q_MHz": -3.73, "η": 0.79}, "C_Q_MHz": {"r²SCAN": 3.68, "LAK": 3.39, "HSE06": 3.91}, "η": {"r²SCAN": 0.49, "LAK": 0.5, "HSE06": 0.48}}, {"nucleus": "¹¹⁵In of atom 1", "is": "the nearest metal to an H on metal", "neighbours": "O at 2.09, 2.17, 2.19 and 2.22 Å; H at 1.74 Å; nearest metal In at 3.27 Å", "from_the_defect_Å": 1.74, "in_the_perfect_film": "O at 2.06, 2.09, 2.11 and 2.15 Å; nearest metal In at 3.23 Å", "moved_from_there_Å": 0.12, "in_the_perfect_film_in_r²SCAN": {"C_Q_MHz": 308, "η": 0.36}, "C_Q_MHz": {"r²SCAN": -279, "LAK": -277, "HSE06": -292}, "η": {"r²SCAN": 0.23, "LAK": 0.23, "HSE06": 0.23}}], "other_atoms_within_4_Å": {"columns": "the atom (and its neighbours), its distance from the defect in Å, C_Q in MHz in the perfect film in r²SCAN, the same here in r²SCAN, LAK and HSE06, and η here in r²SCAN", "rows": ["In 39 (6 O and 1 H, was 6 O) 1.96 170 141 141 148 0.89", "O 126 (In3Ga) 2.51 1.65 2.37 2.31 2.45 0.08", "O 173 (In3) 2.53 3.41 3.55 3.34 3.74 0.13", "O 94 (In3) 2.62 3.95 3.38 3.04 3.65 0.34", "O 79 (In4) 2.68 -2.33 1.96 1.92 2.04 0.18", "O 82 (In2Ga) 2.79 4.33 5.28 4.93 5.51 0.87", "In 14 (5 O) 3.06 330 330 326 346 0.69", "O 87 (In4) 3.10 -2.91 1.25 1.13 1.35 0.97", "In 26 (5 O) 3.47 298 301 296 317 0.44", "Ga 63 (5 O) 3.65 18.8 20.6 20.8 21.5 0.66", "In 51 (6 O) 3.68 168 175 174 182 0.51", "In 9 (5 O) 3.85 -108 -145 -144 -153 0.57", "O 96 (In3Zn) 3.85 -1.74 1.88 1.84 2.00 0.67", "O 149 (In4) 3.87 3.50 3.66 3.38 3.93 0.15", "In 46 (6 O) 3.88 -178 178 175 189 0.62"]}, "run_times": ["r²SCAN ground state, with core levels and field gradients, in VASP, 2 runs (177 to 178 atoms): 687 to 793 s each on 16 vCPUs (AMD EPYC, Intel Xeon).", "LAK ground state, with core levels and field gradients, in VASP (178 atoms): 1,054 s on 16 vCPUs (AMD EPYC).", "HSE06 ground state, with core levels and field gradients, in VASP (178 atoms): 3,885 s on 16 vCPUs (AMD EPYC)."]}